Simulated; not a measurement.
{"material": "amorphous Si₈₁N₁₉ at 2.289 g/cm³", "nominal_atomic_percent": {"N": 19.0, "Si": 81.0}, "how_its_cells_were_made": "Learned potentials (NEPs) cooled 6 melts of about 100 atoms (starting temperature 2700 to 3300 K) at 4.8 to 82 K/ps, at the stated density. Of several coolings of each, the amorphous one of lowest energy was annealed by the learned potential PET-MAD. The amorphous ones were 5 from NEP89 and 1 from the NEP fitted to PBEsol. VASP, in r²SCAN+rVV10 without spin, then relaxed each glass's atoms at 0 K. Springs hindered gas molecules from forming while it was hot. The density is an input. So fast a quench leaves far more dangling bonds than a real film has, and the composition may really crystallise or unmix.", "cell": "Number 1 of 6. One cell's values scatter about the glass's.", "atoms_in_the_cell": {"N": 20, "Si": 84}, "structure": {"method": "A learned potential's quench, last relaxed in r²SCAN+rVV10 by our DFT code.", "cubic_cell_side_angstrom": 12.417, "positions_angstrom": {"N": [[4.09, 0.31, 2.77], [10.93, 9.06, 2.7], [7.01, 11.06, 2.76], [8.21, 8.8, 1.91], [7.96, 10.89, 6.8], [4.86, 2.81, 1.48], [8.68, 12.37, 4.53], [2.54, 8.22, 8.58], [0.05, 7.01, 7.99], [10.75, 11.04, 5.91], [11.08, 8.33, 5.82], [5.84, 12.04, 5.09], [7.02, 10.26, 12.36], [6.15, 0.42, 0.67], [6.62, 1.4, 3.16], [8.94, 9.53, 4.47], [0.44, 9.73, 7.44], [10.11, 6.75, 3.82], [10.09, 9.64, 8.26], [8.38, 10.71, 9.82]], "Si": [[0.23, 9.22, 2.38], [7.83, 4.55, 0.62], [1.04, 7.18, 3.16], [6.93, 8.65, 0.69], [3.87, 5.8, 0.49], [7.03, 2.27, 10.03], [5.56, 4.41, 1.51], [9.88, 8.16, 11.53], [6.34, 4.87, 7.11], [4.16, 12.27, 4.49], [6.03, 8.32, 4.63], [8.95, 2.8, 11.4], [10.61, 2.6, 3.02], [6.46, 6.51, 10.06], [3.97, 5.32, 7.23], [9.67, 11.88, 1.19], [7.85, 6.84, 11.93], [3.96, 8.5, 3.61], [0.3, 5.61, 9.11], [1.92, 3.22, 4.24], [2.8, 1.44, 5.67], [4.59, 8.14, 1.28], [11.21, 9.74, 6.93], [2.6, 7.08, 4.87], [11.6, 6.86, 6.53], [0.84, 8.48, 8.59], [2.64, 11.75, 12.3], [6.27, 11.42, 6.68], [2.42, 0.15, 2.1], [0.8, 0.55, 6.49], [6.66, 8.33, 8.47], [11.9, 5.12, 0.7], [6.72, 2.76, 6.28], [10.76, 4.72, 6.15], [5.33, 9.11, 6.73], [5.1, 9.95, 9.49], [1.24, 11.41, 10.47], [6.87, 6.17, 5.17], [11.92, 2.72, 1.07], [6.99, 2.87, 3.98], [9.07, 5.55, 4.55], [3.42, 7.7, 7.11], [3.41, 3.05, 0.48], [3.76, 1.26, 7.87], [0.15, 1.7, 8.57], [7.06, 12.35, 3.91], [2.68, 4.8, 9.2], [2.88, 10.35, 4.8], [11.79, 12.03, 4.86], [11.37, 3.8, 8.28], [11.55, 0.09, 10.11], [11.12, 6.08, 11.01], [2.43, 2.37, 9.43], [8.36, 9.94, 8.24], [12.03, 3.95, 4.33], [10.04, 0.36, 3.42], [6.17, 1.14, 7.92], [10.66, 1.17, 12.12], [10.18, 10.17, 9.98], [1.11, 11.1, 3.46], [4.13, 6.16, 10.6], [6.89, 10.93, 10.73], [9.82, 9.33, 1.34], [3.56, 1.29, 11.29], [1.0, 8.53, 0.25], [9.08, 10.97, 5.48], [3.13, 11.45, 8.73], [3.49, 8.37, 10.12], [7.29, 11.56, 1.09], [7.4, 4.56, 9.2], [1.57, 6.3, 0.99], [10.27, 8.44, 4.21], [1.69, 2.38, 1.96], [9.72, 4.43, 9.88], [7.6, 9.5, 3.35], [3.14, 9.41, 12.26], [8.74, 3.97, 2.85], [5.52, 4.74, 3.86], [11.51, 5.93, 3.02], [3.41, 4.9, 4.92], [0.12, 9.34, 10.64], [5.89, 0.7, 11.36], [1.73, 10.82, 6.94], [5.36, 1.25, 1.98]]}}, "density": {"method": "It's an input.", "g_per_cm3": 2.29}, "pressure": {"method": "The static pressure at that density, in r²SCAN+rVV10 by our DFT code.", "known_error": "It was within 1.5 GPa of VASP's in 19 films. It depends on the quench, and isn't a prediction of a deposited film's stress.", "gpa": -4.0}, "thermal_conductivity": {"method": "Calculated by the harmonic theory of Allen and Feldman, in r²SCAN+rVV10 without spin, by our plane-wave PAW DFT code. That relaxed the cell's atoms again at its volume, to 0.003 eV/Å, and found its force constants by perturbation theory, at 500 eV and the k-point (¼, ¼, ¼). They were interpolated to 4×4×4 wavevectors. The long-ranged forces of the Born charges are left out in this cell, where the filled and empty levels at that k-point, which may be a defect's, lie within 0.5 eV, and the levels there are smeared by 0.05 eV. A mode's diffusivity sums its couplings to the others by the heat flux, and we gave that sum's delta function a Gaussian's standard deviation of 1.1 meV, which is four spacings of the lower half of the modes. The modes have Bose–Einstein statistics, and the structure is frozen at every temperature. Anharmonicity, the long free paths of sound waves, any electrons' heat and a film's interfaces are left out.", "known_error": "It failed its check, and can read far too low. For 17 films of silicon nitride, silicon and carbon at room temperature, it gave a median 0.7 of the measured value, and 0.4 to 1.0 for eight in ten. It told them apart no better than one constant does. Hydrogenated silicon came out at a third of the measured value, and a bulk diamond-like carbon at under a tenth. Three carbon films read 0.8 to 1.5 at room temperature, and 0.4 to 0.9 at 100 K.", "cautions": ["Some of these results are doubtful; see the notes after them."], "at_300_k_w_per_m_k": 0.794, "along_x_y_and_z_at_300_k_w_per_m_k": [0.806, 0.722, 0.854], "by_temperature_w_per_m_k": {"100 K": 0.456, "150 K": 0.614, "200 K": 0.706, "250 K": 0.76, "300 K": 0.794, "400 K": 0.833, "500 K": 0.852, "600 K": 0.863}, "notes_on_the_results": {"cautions": ["In this cell, halving or doubling the Gaussian changes the value at 300 K by 12%.", "In this cell, halving or doubling the Gaussian changes the value at 100 K by 20%."]}}, "run_times": ["r²SCAN+rVV10 relaxation, perturbation theory and Allen–Feldman sums in our DFT code (104 atoms): 1,637 s on 16 vCPUs (AMD EPYC)."]}